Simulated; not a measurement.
{"formula": "Sr5Si3", "space_group": "I4/mcm", "property": "core-level shift in X-ray photoemission", "of": {"line": "Sr 3d", "reference": "strontium, in space group 225"}, "method": {"name": "r²SCAN without spin–orbit coupling, with a core electron lifted to the Fermi level on one atom in a supercell of 64 atoms, and the valence electrons relaxed (ΔSCF). Our own script subtracts the reference crystal's result", "program": "VASP 6.6.1", "known_error": "In our tests on 43 lines of metals it missed the measured shifts by 0.3 eV on average, and Pd's and Pt's in intermetallics were about 0.6 too high."}, "notes": ["The sites of Sr are numbered as the structure lists them, and a value without a site is the mean over its atoms.", "A positive shift is a higher binding energy than the reference's. The initial-state part is from the level's depth in the ground state, and the screening part is positive where the hole is screened less well than in the reference. Satellites, vibrations and surfaces are left out.", "The level's depth is from the crystal's own cell, and the screening part from two runs of the supercell with the same settings, with the hole and without. There the hole's atom is a species of its own, and the others may have softer PAW files.", "The reference was calculated at its measured structure."], "structure": {"cell": {"a": 8.096, "c": 15.789}, "sites": [["Sr", "4c", 0, 0, 0], ["Sr", "16l", 0.181, 0.681, 0.1398], ["Si", "4a", 0, 0, 0.25], ["Si", "8h", 0.3926, 0.8926, 0]], "relaxed_in": "r²SCAN", "starting_structure": "a measured one from the Crystallography Open Database"}, "values": {"binding_energy_from_the_fermi_level_eV": 133.18, "binding_energy_shift_eV": -1.02, "initial_state_part_eV": -1.15, "screening_part_eV": 0.13, "binding_energy_from_the_fermi_level_by_site_eV": {"Sr1": 133.14, "Sr2": 133.19}, "binding_energy_shift_by_site_eV": {"Sr1": -1.06, "Sr2": -1.01}, "initial_state_part_by_site_eV": {"Sr1": -1.14, "Sr2": -1.15}, "screening_part_by_site_eV": {"Sr1": 0.08, "Sr2": 0.14}, "counted_from": "the Fermi level", "reference_counted_from": "the Fermi level"}, "ground_state": {"method": "r²SCAN", "program": "our DFT code", "energy_above_hull_meV_per_atom": 2, "magnetic_order": "none"}, "run_times": {"this_property": ["VASP, r²SCAN ground state with its core levels, 2 runs: 19 s (1 atom, 16×16×16 k-mesh) and 3.0 min (16 atoms, 200 k-points) on 16 vCPUs (AMD EPYC).", "VASP, r²SCAN ΔSCF core-level binding energy from a ground state and a core-hole run, 3 runs: from 13 min (27 atoms, 16 k-points) to 40 min (64 atoms, 18 k-points) on 16 vCPUs, summing to 69 min.", "Together these used 19 vCPU-hours.", "Its runs, timed or not, include those on its reference."]}}